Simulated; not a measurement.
{"material": "amorphous SiO₂/largely crystalline HfO₂ with an oxide layer of Po, at 3.6×10¹⁴ cations/cm²", "family": "thinner and thicker dipole layers between amorphous silica and largely crystalline hafnia", "design": {"dopant": "Po", "codopant": null, "share": 50, "cations": 4}, "added_cations_1e14_per_cm2": {"Po": 3.63}, "method": "Learned potentials made this structure. NEP89 quenched the two films, and PET-MAD relaxed them, and then, with every mass set to 25 u, melted the middle of the stack at 5000 K, held it at 3200 K for 4.5 ps, cooled it to 1400 K in 9 ps and then to 100 K, and relaxed it. r²SCAN at 500 eV (PAW, Γ point, dipole correction) then relaxed it for up to 12 steps, towards 0.12 eV/Å. Atoms tagged 0 stayed where the potentials put them, and those tagged 2 moved as one body. The undoped stacks' and crystalline oxides' values were calculated beforehand in the DFT code, with the same PAW files. A threshold shift is the vacuum step of a blank, which is the same stack with a layer of HfO₂, less this stack's. The blank's layer has as many cations as this one. What HSE06 adds to the blank is taken from a blank with eight. No cell was tested for whether bonds still join the silica to the hafnia.", "check_against_measurements": "At this dose the method failed its check. With La, Al and Y, mean shifts from the blank were 0.165 V off, where predicting no shift gives 0.166, though the three came out in the measured order. From the stack with no layer, which wasn't the check's zero, they were 0.05 V off. The measured values were interpolated or scaled from other doses, and the other elements and quantities are unchecked at this one. No measured shift was compared for Po.", "limits": "There is no silicon channel, gate metal or fixed charge, and the layer was put at the interface by hand. The potentials have no explicit long-range electrostatics. PET-MAD's energies favour large dipoles more than r²SCAN's do, so it probably exaggerates differences between layers. The slab's free faces can set its gap. The melt's height is fixed by an assumed volume for each oxide, which the added thickness mostly repeats.", "note": "This is one small glass. Its step scatters from glass to glass by 0.6 to 1.2 V, depending on the layer, so only the mean of many is a prediction. A state's shares are as the DFT code divides it among the atoms, and another division would give other shares.", "zero_of_the_shifts": "The blank only adds HfO₂ to HfO₂, which should shift nothing, yet its vacuum step lies 0.21 ± 0.05 V from that of the stack with no layer, for an unknown cause. So the zero of these shifts is unsure by about that much, and those from the blank were mostly more negative than the measured ones.", "threshold_shift_of_all_cells_V": {"mean": -0.795, "standard_error": 0.072, "cells": 125, "mean_from_the_stack_with_no_layer": -0.567}, "r2SCAN": {"vacuum_step_hafnia_less_silica_eV": -0.647, "slab_gap_eV": 1.798, "highest_filled_state_shares": {"O": 0.95, "Si": 0.0, "Hf": 0.04, "Po": 0.01}, "lowest_empty_state_shares": {"O": 0.43, "Si": 0.01, "Hf": 0.02, "Po": 0.53}, "threshold_shift_V": -0.27, "largest_force_left_eV_per_angstrom": 0.04, "dopants": {"Po": {"effective_coordination_number": 4.02, "oxygen_bond_angstrom": 2.109, "share_of_its_oxygens_on_Si": 0.35, "share_of_its_oxygens_on_Hf": 0.76}}, "Si_O_Si_bridges": 44, "oxygens_on_one_Si": 8, "O_O_bonds": 0}, "structure_from_the_learned_potentials": {"cell_angstrom": [10.5, 10.5, 28.0], "elements": "O Si O O O O O O Si Si O O O Si O O O Si O O Si O O O Si Si O Si Si Si Si O O O O O O Si Si O Si O Si O O O O O Si Si O O O Si O O O Si O O Si O Si O O Si Si O O O O O Hf O O O Hf O O O O O O O O O Hf O Hf O O O O O O O Hf O O O O O Hf O Hf O O O Hf O Hf Hf Hf O O O Hf O Hf Hf O O O Hf Hf O Hf O Hf O O Hf O O O Hf O Hf Hf Hf O Hf O O O O Po O Po O Po O O O Po O", "tags": "110000110001111101010001101100011000100010010101110001001001010101101000212111222211222212122122111221111212222212121111211221222122111112122111111111111111", "positions_angstrom": [[1.012, 4.299, 11.422], [0.913, 0.925, 9.356], [7.84, 9.416, 5.729], [8.157, 5.403, 7.518], [1.144, 0.239, 5.976], [3.814, 4.537, 5.716], [6.209, 8.682, 10.283], [6.979, 0.856, 9.648], [5.002, 1.686, 6.251], [2.759, 5.348, 6.679], [5.724, 2.92, 5.506], [4.65, 0.32, 10.347], [3.703, 8.18, 10.648], [2.475, 9.141, 11.13], [9.184, 4.121, 12.736], [5.62, 7.085, 12.314], [7.448, 3.324, 9.027], [9.967, 4.824, 11.444], [1.737, 1.59, 8.098], [2.875, 9.697, 12.608], [8.158, 5.497, 5.891], [0.932, 2.723, 5.778], [3.029, 6.828, 6.098], [9.26, 4.733, 9.99], [10.212, 7.931, 11.583], [9.995, 9.21, 8.781], [9.604, 8.623, 10.238], [1.434, 2.727, 11.666], [6.322, 9.556, 6.295], [4.019, 7.942, 6.713], [8.679, 4.283, 8.569], [5.275, 6.034, 10.074], [9.913, 6.381, 11.745], [1.177, 5.092, 6.578], [6.14, 9.698, 7.913], [0.122, 8.522, 5.733], [0.867, 2.417, 13.131], [4.744, 5.787, 8.575], [5.435, 4.437, 5.96], [9.903, 0.354, 8.831], [5.781, 7.775, 13.797], [5.652, 0.36, 5.635], [0.051, 3.935, 6.356], [5.378, 1.848, 12.59], [9.838, 3.474, 7.75], [5.23, 2.847, 10.187], [8.956, 8.503, 7.769], [1.861, 10.314, 10.155], [2.842, 8.849, 14.024], [6.29, 2.254, 9.114], [4.578, 7.365, 8.15], [5.369, 8.294, 5.881], [9.338, 4.465, 5.402], [5.178, 7.52, 10.829], [8.583, 6.984, 5.491], [2.973, 9.179, 6.622], [0.568, 2.012, 10.481], [1.333, 9.26, 6.58], [5.412, 1.902, 7.797], [0.026, 10.36, 14.295], [9.041, 8.372, 6.147], [8.457, 9.324, 15.313], [1.845, 1.586, 6.478], [9.469, 6.35, 14.888], [5.596, 4.886, 7.522], [4.524, 1.776, 11.207], [5.948, 10.087, 9.518], [3.397, 1.702, 6.069], [1.286, 8.088, 11.378], [3.217, 5.222, 8.262], [0.969, 8.95, 8.136], [6.674, 5.241, 5.261], [6.473, 7.892, 22.312], [6.924, 4.826, 17.568], [10.429, 6.153, 22.686], [9.505, 6.153, 19.168], [7.784, 6.191, 16.318], [9.026, 2.848, 18.949], [2.371, 9.649, 22.733], [5.176, 9.641, 22.682], [2.69, 4.394, 20.909], [10.47, 4.405, 20.722], [9.194, 9.441, 19.015], [4.471, 6.144, 19.079], [2.372, 6.144, 22.727], [7.946, 0.895, 20.921], [6.472, 0.892, 22.309], [7.618, 9.646, 22.739], [0.061, 4.361, 18.601], [10.476, 0.896, 20.725], [6.262, 2.393, 17.727], [10.422, 2.656, 22.676], [2.695, 0.894, 20.918], [6.31, 9.914, 18.289], [5.226, 7.886, 20.724], [7.948, 7.899, 20.928], [8.098, 2.856, 17.054], [2.996, 2.29, 11.447], [3.687, 0.794, 17.14], [5.219, 4.391, 20.716], [2.366, 2.648, 22.728], [1.6, 7.799, 14.121], [7.995, 9.44, 17.395], [6.788, 7.603, 17.443], [4.99, 0.997, 18.516], [10.478, 7.91, 20.733], [7.73, 4.098, 15.134], [7.942, 4.4, 20.916], [3.81, 6.143, 21.199], [7.613, 2.646, 22.727], [9.06, 6.149, 21.212], [1.222, 4.398, 22.306], [2.579, 9.658, 17.345], [5.225, 0.888, 20.721], [1.202, 9.603, 18.881], [5.175, 6.137, 22.678], [5.162, 8.01, 18.56], [3.784, 7.989, 17.158], [10.485, 0.918, 18.541], [0.111, 7.805, 18.548], [5.171, 2.644, 22.675], [1.13, 8.104, 16.71], [3.934, 9.64, 19.118], [1.228, 7.899, 22.316], [1.222, 0.898, 22.31], [1.369, 4.68, 15.305], [3.811, 9.645, 21.204], [7.618, 6.142, 22.737], [9.055, 2.649, 21.202], [7.431, 1.596, 14.503], [10.428, 9.657, 22.696], [3.806, 2.645, 21.198], [4.095, 2.717, 19.16], [0.852, 0.352, 16.839], [9.428, 4.583, 16.874], [10.022, 4.35, 14.765], [8.693, 0.884, 17.343], [6.468, 4.393, 22.304], [10.349, 8.17, 15.087], [9.064, 9.649, 21.216], [2.696, 7.897, 20.921], [5.152, 4.311, 18.442], [1.406, 5.907, 18.102], [9.955, 2.469, 15.509], [1.013, 2.624, 18.481], [4.236, 8.033, 14.256], [6.993, 3.175, 13.372], [9.221, 7.732, 16.994], [2.597, 6.009, 16.373], [6.495, 9.218, 13.516], [1.212, 1.332, 15.022], [3.893, 4.541, 16.922], [2.651, 9.941, 15.189], [6.557, 6.788, 14.809], [8.294, 10.246, 13.533], [9.53, 8.514, 12.943]]}, "structure_after_r2SCAN": {"cell_angstrom": [10.5, 10.5, 28.0], "elements": "O Si O O O O O O Si Si O O O Si O O O Si O O Si O O O Si Si O Si Si Si Si O O O O O O Si Si O Si O Si O O O O O Si Si O O O Si O O O Si O O Si O Si O O Si Si O O O O O Hf O O O Hf O O O O O O O O O Hf O Hf O O O O O O O Hf O O O O O Hf O Hf O O O Hf O Hf Hf Hf O O O Hf O Hf Hf O O O Hf Hf O Hf O Hf O O Hf O O O Hf O Hf Hf Hf O Hf O O O O Po O Po O Po O O O Po O", "tags": "110000110001111101010001101100011000100010010101110001001001010101101000212111222211222212122122111221111212222212121111211221222122111112122111111111111111", "positions_angstrom": [[1.025, 4.364, 11.222], [0.91, 0.934, 9.35], [7.84, 9.416, 5.729], [8.157, 5.403, 7.518], [1.144, 0.239, 5.976], [3.814, 4.537, 5.716], [6.24, 8.704, 10.264], [6.992, 0.87, 9.646], [5.002, 1.686, 6.251], [2.759, 5.348, 6.679], [5.724, 2.92, 5.506], [4.665, 0.36, 10.324], [3.739, 8.207, 10.602], [2.517, 9.18, 11.062], [9.175, 4.157, 12.611], [5.651, 7.127, 12.289], [7.448, 3.324, 9.027], [9.991, 4.885, 11.358], [1.737, 1.59, 8.098], [2.911, 9.811, 12.5], [8.158, 5.497, 5.891], [0.932, 2.723, 5.778], [3.029, 6.828, 6.098], [9.232, 4.86, 9.942], [10.269, 7.965, 11.561], [9.995, 9.21, 8.781], [9.611, 8.612, 10.225], [1.458, 2.818, 11.587], [6.322, 9.556, 6.295], [4.019, 7.942, 6.713], [8.679, 4.283, 8.569], [5.298, 6.049, 10.062], [9.988, 6.416, 11.775], [1.177, 5.092, 6.578], [6.14, 9.698, 7.913], [0.122, 8.522, 5.733], [0.942, 2.681, 13.087], [4.744, 5.787, 8.575], [5.435, 4.437, 5.96], [9.903, 0.354, 8.831], [5.822, 7.94, 13.708], [5.652, 0.36, 5.635], [0.051, 3.935, 6.356], [5.427, 1.962, 12.528], [9.838, 3.474, 7.75], [5.224, 2.891, 10.138], [8.956, 8.503, 7.769], [1.892, 10.333, 10.087], [2.881, 9.024, 13.943], [6.289, 2.258, 9.103], [4.578, 7.365, 8.15], [5.369, 8.294, 5.881], [9.338, 4.465, 5.402], [5.21, 7.542, 10.798], [8.583, 6.984, 5.491], [2.973, 9.179, 6.622], [0.551, 1.988, 10.506], [1.333, 9.26, 6.58], [5.412, 1.902, 7.797], [0.054, 10.577, 14.065], [9.041, 8.372, 6.147], [8.468, 9.593, 15.14], [1.845, 1.586, 6.478], [9.497, 6.556, 14.781], [5.596, 4.886, 7.522], [4.537, 1.833, 11.181], [5.952, 10.109, 9.51], [3.397, 1.702, 6.069], [1.337, 8.117, 11.318], [3.217, 5.222, 8.262], [0.969, 8.95, 8.136], [6.674, 5.241, 5.261], [6.476, 8.166, 22.134], [6.995, 5.042, 17.483], [10.432, 6.428, 22.507], [9.508, 6.421, 18.967], [7.842, 6.435, 16.264], [9.056, 3.107, 18.804], [2.374, 9.924, 22.555], [5.179, 9.916, 22.504], [2.693, 4.669, 20.731], [10.474, 4.68, 20.544], [9.183, 9.705, 18.839], [4.459, 6.411, 18.898], [2.375, 6.418, 22.548], [7.949, 1.17, 20.743], [6.475, 1.167, 22.131], [7.621, 9.92, 22.56], [0.102, 4.622, 18.452], [10.48, 1.171, 20.547], [6.231, 2.637, 17.513], [10.425, 2.931, 22.498], [2.699, 1.169, 20.739], [6.253, 10.191, 17.99], [5.23, 8.161, 20.546], [7.952, 8.174, 20.75], [8.088, 3.116, 16.954], [3.003, 2.348, 11.376], [3.576, 1.093, 16.994], [5.222, 4.666, 20.538], [2.369, 2.923, 22.549], [1.645, 7.973, 14.062], [7.985, 9.724, 17.217], [6.847, 7.833, 17.384], [4.939, 1.276, 18.327], [10.482, 8.185, 20.555], [7.668, 4.243, 15.008], [7.946, 4.675, 20.738], [3.813, 6.418, 21.021], [7.616, 2.92, 22.549], [9.064, 6.424, 21.034], [1.225, 4.672, 22.127], [2.572, 9.89, 17.212], [5.228, 1.162, 20.543], [1.216, 9.869, 18.76], [5.178, 6.412, 22.499], [5.172, 8.271, 18.401], [3.796, 8.223, 16.989], [10.476, 1.183, 18.383], [0.102, 8.08, 18.411], [5.174, 2.919, 22.496], [1.158, 8.318, 16.598], [3.94, 9.902, 18.932], [1.231, 8.174, 22.137], [1.226, 1.173, 22.132], [1.436, 4.924, 15.149], [3.815, 9.919, 21.026], [7.621, 6.417, 22.558], [9.059, 2.924, 21.024], [7.635, 1.759, 14.165], [10.431, 9.932, 22.518], [3.809, 2.92, 21.02], [4.089, 3.008, 18.971], [0.758, 0.49, 16.669], [9.456, 4.837, 16.711], [10.11, 4.576, 14.68], [8.662, 1.153, 17.209], [6.471, 4.668, 22.126], [10.359, 8.398, 14.976], [9.068, 9.924, 21.038], [2.7, 8.172, 20.742], [5.167, 4.582, 18.284], [1.457, 6.119, 17.95], [9.988, 2.707, 15.424], [1.02, 2.866, 18.245], [4.28, 8.214, 14.169], [7.049, 3.386, 13.241], [9.241, 8.023, 16.826], [2.644, 6.297, 16.232], [6.526, 9.364, 13.327], [1.181, 1.523, 14.924], [4.019, 4.89, 16.695], [2.677, 10.152, 15.062], [6.611, 7.019, 14.762], [8.322, 10.376, 13.305], [9.585, 8.618, 12.874]]}, "run_times": ["melt and quench of 2 cells with the learned potential PET-MAD, 64 runs (156 atoms): 1,996 to 5,693 s each on 4 vCPUs (AMD EPYC, Intel Xeon).", "r²SCAN relaxation, 128 runs (156 atoms): 351 to 2,498 s each on 16 vCPUs (AMD EPYC, Intel Xeon).", "HSE06 single point, 4 runs (156 atoms): 860 to 1,402 s each on 16 vCPUs (AMD EPYC, Intel Xeon)."]}